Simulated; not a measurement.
{"material": "amorphous Ta₇₈Nb₁₂Hf₁₀ oxide", "family": "optical oxide films and glasses", "design": {"base": "Ta", "second": "Hf", "second_percent": 10, "third": "Nb", "third_percent": 12, "fourth": null, "fourth_percent": 0}, "nominal_atomic_percent": {"Hf": 2.9, "Nb": 3.48, "O": 71.01, "Ta": 22.61}, "method": "One cell of this glass, which learned potentials quenched from the melt and DFT then relaxed. One cell's values scatter about the glass's. Springs kept the hot anions from pairing. So fast a quench leaves more disorder than a real glass has, and the composition may really crystallise or unmix. VASP then calculated the cells in r²SCAN+rVV10 at one k-point, without spin. A cell counts as relaxed if no force is over 0.15 eV/Å. A learned potential proposes how the ions follow a strain or a field, and directions in which it slides are pinned. That can leave one cell's modulus a fifth too high. The moduli are Voigt's averages, an upper bound. Neighbours are counted within 1.32 times the cation's usual distance to its three nearest anions, and their means are over the cations. The mean bond length averages each kind of bond's median. The formation energy is from the elements' crystals and molecules, whose runs had their own cutoff and k-meshes, with no correction. The electrons' responses are plain r²SCAN's. The spectrum is of independent electrons on a finer mesh, with the empty bands raised by HSE06's shift. Tauc's line is fitted where α is 30,000 to 200,000 per cm, and no gap is given where it ends well below the cells' lowest transitions. The index is at 633 nm, from ε∞ in a finite field, with that spectrum's dispersion.", "check_against_measurements": {"summary": "Against measurements on dense films and bulk glasses of oxides and oxynitrides, this method's mean error, and its root-mean-square error in a change, were: density 1% low and 5% (45 cases); Young's modulus 18% low and 21% (29 cases); index 1% high and 3% (34 cases); dielectric constant κ 3% low and 37% (76 cases); Tauc gap 13% low and 23% (31 cases, and 1 with no value). Over amorphous materials of all sorts, they were 1% high and 2% for 50 bond lengths, and 1% high and 13% for 53 coordination numbers. No formation energy or thermal conductivity was compared.", "properties": {"density": {"bar": "met", "least_change_taken_as_resolved": "12%"}, "Young's modulus": {"bar": "missed, with an error in a change of 21% (23% among films), against a bar of 11% and 64% for predicting no change", "least_change_taken_as_resolved": "26%"}, "refractive index": {"bar": "missed, with an error in a change of 4.1% among films, against a bar of 3.5% and 19% for predicting no change", "least_change_taken_as_resolved": "7%"}, "dielectric constant κ": {"bar": "missed, with an error in a change of 37% (45% among films), against a bar of 15% and 90% for predicting no change", "least_change_taken_as_resolved": "57%"}, "Tauc gap": {"bar": "missed, with an error in a change of 23%, against a bar of 9% and 39% for predicting no change", "least_change_taken_as_resolved": "26%"}, "mean bond length": {"bar": "missed, with an error in a change of 2.7% among films, against a bar of 2% and 22% for predicting no change", "least_change_taken_as_resolved": "4%"}, "mean coordination number": {"bar": "missed, with an error in a change of 13% (15% among films), against a bar of 10% and 69% for predicting no change", "least_change_taken_as_resolved": "17%"}}}, "atoms_in_the_cell": {"Hf": 3, "Nb": 4, "O": 71, "Ta": 22}, "density_g_per_cm3": 7.208, "youngs_modulus_gpa": 80.296, "mean_coordination": 5.517, "mean_bond_length_angstrom": 1.97, "formation_energy_ev_per_atom": -3.051, "static_dielectric_constant": 17.952, "refractive_index": 2.11, "tauc_gap_ev": 4.581, "bulk_modulus_gpa": 58.97, "shear_modulus_gpa": 31.537, "electronic_dielectric_constant": 4.265, "hse06_gap_between_levels_at_gamma_ev": 4.542, "failures": [], "structure_from_the_learned_potential": {"cubic_cell_side_angstrom": 11.167, "positions_angstrom": {"Hf": [[9.267, 4.858, 3.782], [1.527, 3.938, 8.654], [7.721, 6.015, 1.08]], "Nb": [[11.118, 0.708, 7.772], [6.631, 3.05, 9.259], [5.861, 10.65, 10.478], [3.456, 2.186, 5.958]], "O": [[7.065, 11.017, 5.646], [8.228, 8.613, 6.994], [1.953, 2.139, 4.9], [9.024, 10.894, 0.073], [2.085, 1.855, 1.995], [4.263, 0.404, 5.757], [8.173, 4.018, 8.924], [2.498, 9.142, 1.538], [4.143, 8.462, 5.583], [0.122, 10.6, 1.266], [2.974, 3.084, 7.463], [6.262, 6.934, 6.592], [3.007, 8.721, 8.438], [8.813, 10.285, 2.744], [8.932, 6.38, 7.804], [2.445, 5.08, 4.697], [9.781, 8.954, 9.198], [0.328, 2.454, 7.654], [6.697, 2.252, 7.45], [5.559, 9.441, 7.315], [9.442, 2.272, 5.437], [2.154, 2.587, 10.007], [5.158, 5.679, 4.238], [4.24, 10.723, 9.568], [3.394, 7.179, 11.134], [1.083, 6.994, 1.523], [3.87, 11.031, 2.387], [2.355, 5.491, 9.697], [1.184, 8.813, 10.365], [8.028, 1.749, 2.076], [9.809, 8.379, 0.82], [6.326, 0.153, 1.055], [1.553, 10.143, 3.539], [2.316, 0.044, 11.13], [0.124, 0.367, 5.883], [4.492, 1.89, 0.392], [7.001, 9.391, 9.642], [6.517, 1.134, 9.78], [6.928, 3.278, 0.045], [0.236, 10.962, 9.471], [1.536, 7.332, 4.778], [7.089, 2.522, 4.838], [9.288, 6.348, 2.522], [3.554, 6.376, 6.735], [5.157, 9.176, 0.532], [11.029, 6.498, 9.937], [5.162, 4.159, 9.3], [0.781, 5.275, 7.227], [10.447, 1.825, 0.459], [9.194, 0.746, 7.561], [1.241, 4.134, 0.855], [10.07, 6.236, 5.182], [10.844, 3.968, 9.683], [7.386, 4.652, 2.69], [2.02, 0.169, 7.854], [3.508, 7.691, 3.173], [7.708, 5.062, 5.178], [10.734, 8.376, 3.315], [7.386, 7.86, 1.705], [9.198, 4.874, 0.153], [5.865, 5.946, 0.434], [5.58, 9.525, 3.709], [4.664, 3.321, 5.261], [8.168, 6.733, 10.165], [10.773, 1.145, 3.164], [5.438, 2.901, 2.741], [3.798, 4.438, 0.607], [5.163, 6.924, 9.057], [11.149, 3.99, 4.663], [8.041, 7.921, 4.434], [10.034, 3.681, 2.377]], "Ta": [[4.451, 5.738, 10.466], [0.004, 1.906, 4.771], [1.389, 8.312, 3.067], [1.514, 6.988, 10.884], [0.702, 5.594, 5.446], [6.192, 4.016, 4.129], [4.394, 9.251, 2.194], [7.865, 1.433, 6.254], [9.527, 5.423, 9.425], [2.838, 2.853, 0.52], [5.353, 10.08, 5.535], [1.968, 11.129, 1.847], [6.21, 2.048, 1.263], [7.98, 6.89, 6.032], [8.193, 8.203, 8.808], [2.337, 10.331, 9.383], [9.448, 0.625, 1.747], [8.868, 8.381, 2.761], [10.658, 3.631, 0.632], [4.452, 7.847, 7.582], [3.631, 6.573, 4.819], [10.45, 9.696, 10.906]]}}, "structure_relaxed_by_dft": {"cubic_cell_side_angstrom": 11.154, "positions_angstrom": {"Hf": [[9.246, 4.849, 3.763], [1.545, 3.94, 8.628], [7.684, 5.936, 1.058]], "Nb": [[11.115, 0.721, 7.749], [6.638, 3.102, 9.303], [5.833, 10.632, 10.531], [3.437, 2.132, 5.979]], "O": [[7.093, 10.968, 5.647], [8.236, 8.593, 6.965], [1.93, 2.105, 4.931], [9.058, 10.875, 0.011], [2.064, 1.882, 2.001], [4.277, 0.364, 5.746], [8.198, 3.995, 8.884], [2.478, 9.143, 1.558], [4.147, 8.437, 5.579], [0.12, 10.551, 1.25], [3.001, 3.101, 7.461], [6.254, 6.918, 6.623], [3.014, 8.742, 8.433], [8.791, 10.263, 2.687], [8.928, 6.354, 7.763], [2.403, 5.07, 4.666], [9.722, 8.891, 9.179], [0.337, 2.476, 7.6], [6.646, 2.115, 7.576], [5.58, 9.409, 7.321], [9.4, 2.204, 5.43], [2.153, 2.593, 9.987], [5.133, 5.638, 4.228], [4.272, 10.806, 9.523], [3.376, 7.198, 11.141], [1.083, 6.987, 1.565], [3.835, 11.015, 2.422], [2.376, 5.506, 9.665], [1.199, 8.794, 10.364], [8.075, 1.771, 1.936], [9.771, 8.348, 0.802], [6.274, 0.094, 1.147], [1.529, 10.148, 3.553], [2.324, 0.046, 11.13], [0.115, 0.343, 5.885], [4.468, 1.897, 0.407], [7.026, 9.473, 9.641], [6.567, 1.284, 10.119], [6.916, 3.502, 0.084], [0.263, 10.902, 9.415], [1.527, 7.339, 4.802], [7.048, 2.525, 4.927], [9.261, 6.329, 2.485], [3.551, 6.347, 6.728], [5.093, 9.174, 0.46], [11.022, 6.504, 9.915], [5.174, 4.221, 9.269], [0.759, 5.294, 7.236], [10.521, 1.82, 0.447], [9.187, 0.753, 7.594], [1.257, 4.215, 0.82], [10.034, 6.23, 5.157], [10.844, 3.962, 9.653], [7.396, 4.625, 2.692], [2.062, 0.253, 7.846], [3.504, 7.696, 3.177], [7.674, 5.055, 5.156], [10.691, 8.358, 3.313], [7.342, 7.808, 1.678], [9.224, 4.886, 0.134], [5.813, 6.009, 0.462], [5.579, 9.486, 3.687], [4.596, 3.253, 5.186], [8.119, 6.696, 10.111], [10.782, 1.121, 3.145], [5.519, 2.856, 2.679], [3.8, 4.447, 0.606], [5.18, 6.97, 9.077], [11.107, 3.965, 4.701], [7.997, 7.907, 4.412], [10.066, 3.693, 2.369]], "Ta": [[4.437, 5.748, 10.452], [11.137, 1.897, 4.767], [1.364, 8.306, 3.081], [1.511, 6.96, 10.901], [0.682, 5.595, 5.446], [6.162, 3.966, 4.107], [4.386, 9.243, 2.186], [7.832, 1.396, 6.31], [9.53, 5.424, 9.386], [2.836, 2.857, 0.523], [5.378, 10.039, 5.525], [1.938, 11.134, 1.871], [6.273, 2.034, 1.146], [7.97, 6.864, 6.008], [8.106, 8.188, 8.783], [2.36, 10.358, 9.364], [9.487, 0.589, 1.69], [8.824, 8.346, 2.723], [10.673, 3.637, 0.611], [4.453, 7.832, 7.572], [3.612, 6.552, 4.806], [10.465, 9.626, 10.85]]}}, "run_times": ["melt and quench on the learned potential PET-MAD-S 1.6 (with VASP's single points, to correct its pressure), 6 runs (97 to 100 atoms): 7,383 to 8,050 s each on 4 vCPUs (AMD EPYC).", "r²SCAN+rVV10 relaxation in VASP, 6 runs (97 to 100 atoms): 326 to 2,452 s each on 16 vCPUs (AMD EPYC, Intel Xeon).", "r²SCAN response to a field in VASP, 4 runs (100 atoms): 2,120 to 3,457 s each on 16 vCPUs (AMD EPYC, Intel Xeon).", "r²SCAN+rVV10 force constants in VASP, 4 runs (100 atoms): 543 to 998 s each on 16 vCPUs (AMD EPYC, Intel Xeon).", "r²SCAN+rVV10 elastic constants in VASP, 6 runs (97 to 100 atoms): 837 to 2,438 s each on 16 vCPUs (AMD EPYC, Intel Xeon).", "HSE06 levels in VASP, 4 runs (100 atoms): 285 to 459 s each on 16 vCPUs (AMD EPYC, Intel Xeon).", "r²SCAN optical spectrum in VASP, 4 runs (100 atoms): 894 to 1,179 s each on 16 vCPUs (AMD EPYC).", "r²SCAN response to a field in VASP (again, by damped steps, as the Born charges had missed their sum rule) (100 atoms): 4,598 s on 16 vCPUs (AMD EPYC)."]}